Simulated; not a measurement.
{"formula": "MgMnO3", "space_group": "Pnma", "property": "effective masses", "method": {"name": "r²SCAN+U without spin–orbit coupling or phonons, as the bare bands' conductivity masses, averaged over each edge's carriers at 300 K", "program": "The DFT code and BoltzTraP2 26.3.1", "known_error": "We have no test on magnets, whose masses depend strongly on the functional and the U."}, "notes": ["A carrier's mass is the harmonic mean over directions.", "The distance to the next band is the least at one k-point, among the states within 0.1 eV of the edge.", "The moments are held in their order, which a real crystal may have lost at 300 K. Another order, even of nearly the same energy, can halve or double a heavy mass.", "These masses can depend strongly on the U, and with the same U two codes differed by a quarter in one of our tests. Real carriers in such a crystal may hop as small polarons, which are left out.", "Coordinates of k are in the reciprocal axes of the conventional cell.", "The remaining notes are on the crystal's structure and ground state.", "In our tests on oxides, the gap in r²SCAN with a U missed measured ones by 0.5 eV on average, and was about as often too wide as too narrow.", "r²SCAN+U can choose the wrong magnetic order, or give one to a crystal that really has none."], "caution": "The crystal's structure or ground state is in some doubt; see the notes after the results.", "structure": {"cell": {"a": 5.142, "b": 7.192, "c": 4.923}, "sites": [["Mg", "4c", 0.0652, 0.25, 0.4815], ["Mn", "4a", 0, 0, 0], ["O", "4c", 0.4469, 0.25, 0.6253], ["O", "8d", 0.194, 0.5648, 0.6882]], "relaxed_in": "r²SCAN+U (U = 1.7 eV on Mn)", "starting_structure": "a calculated one from the Materials Project"}, "values": {"electron_mass_mₑ": 1.0, "electron_masses_by_direction_mₑ": {"along b": 0.62, "along c": 1.3, "along a": 1.7}, "electron_density_of_states_mass_mₑ": 1.1, "effective_density_of_conduction_states_at_300_K_per_cm3": 3e+19, "conduction_bottom_at": "zone-boundary point k = (0.5, 0, 0.5)", "distance_to_the_next_conduction_band_of_its_spin_eV": 0.55, "hole_mass_mₑ": 2.0, "hole_masses_by_direction_mₑ": {"along b": 0.88, "along c": 4.3, "along a": 6.3}, "hole_density_of_states_mass_mₑ": 2.8, "effective_density_of_valence_states_at_300_K_per_cm3": 1.2e+20, "valence_top_at": "zone-boundary point k = (0, 0, 0.5)", "distance_to_the_next_valence_band_of_its_spin_eV": 0.11}, "ground_state": {"method": "r²SCAN+U", "program": "dft", "energy_above_hull_meV_per_atom": 71, "magnetic_order": "antiferromagnetic"}, "notes_on_the_results": {"notes": ["The remaining notes are on the crystal's structure and ground state.", "The crystal lies 71 meV per atom above another structure of this formula, one from the Materials Project in space group R-3."]}, "run_times": {"this_property": ["r²SCAN+U single point with band energies, 5 runs (20 atoms, 216 k-points, spin-polarised): from 24 s (bands at 87 k-points) to 39 s (bands at 280 k-points) on 16 vCPUs (AMD EPYC), summing to 2.8 min.", "BoltzTraP2, band interpolation and Boltzmann transport (20 atoms, 16 bands, 583 irreducible k-points): 14 s on 4 vCPUs (AMD EPYC).", "Together these used 46 vCPU-minutes."]}}